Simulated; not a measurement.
{"formula": "BaPtSn4", "space_group": "Cmcm", "property": "optical response and colour of a metal", "method": {"name": "r²SCAN", "program": "dft", "known_error": "In our tests on 21 metals, its reflectance near 633 nm missed the measured one by 4 percentage points in the median, but by 19 to 28 in copper, TiN and AuAl₂, and in an earlier test by 38 in VN."}, "notes": ["The spectrum is that of independent particles, without local fields or spin–orbit coupling. The free electrons' damping isn't calculated, but taken as 0.1 eV. The transitions between bands are smeared by 0.1 eV, and their lifetimes, which would smooth peaks and dips, are left out.", "A reflectance is a flat surface's at normal incidence, and the colour is that of its mirror reflection in daylight. They and ε are means over polarisations. The film is free-standing and has that mean ε, and the sunlight is AM1.5G. The sphere is far smaller than the wavelength, and a value for a range is a mean over photon energy.", "The lowest plasmon is taken as the first energy at which ε₁ rises through zero with an ε₂ under 2, or under 5 if that zero is sharp. The strongest peak of energy loss can lie far higher. Over 8 eV ε₁ often grazes zero, so the plasmon can be many eV wide, and another zero could have counted. Its energy hasn't been tested against measurement.", "The remaining notes are on the crystal's structure and ground state.", "r²SCAN puts grey tin, the reference for Sn, about 0.1 eV per atom too far below white tin, the metal (against the real difference in Mehl et al., arXiv:2010.07168). So a metal's formation energy can be about 0.1 eV too high for each Sn atom, as our fit to measured intermetallics also finds, with a wide scatter. That changes its energy above the hull only where elemental Sn is a competing phase."], "values": {"unscreened_plasma_energy_of_free_electrons_eV": 4.54, "least_unscreened_plasma_energy_over_polarisations_eV": 4.31, "polarisation_of_plasmon_and_onset": "none, as they are those of the mean ε", "lowest_plasmon_eV": 12.21, "interband_onset_eV": null, "reflectance_percent": {"450 nm": 60, "550 nm": 62, "633 nm": 66, "650 nm": 66}, "permittivity_at_633_nm": {"ε1": -11, "ε2": 22}, "interband_ε2": {"0.5 eV": 89, "0.75 eV": 59, "1 eV": 40, "1.25 eV": 32, "1.5 eV": 29, "2 eV": 20, "3 eV": 12, "5 eV": 6.3}, "plasmonic_quality_−ε1/ε2_at_633_nm": 0.51, "colour_CIELAB": {"L*": 83, "a*": 2, "b*": 3, "C*": 4}, "sunlight_absorbed_by_an_opaque_piece_percent": 33, "daylight_through_a_10_nm_film_percent": 23, "width_of_hyperbolic_range_eV": 0.0, "absorption_of_a_small_sphere_in_water_um2_per_um3": {"400 to 700 nm": 16, "700 to 1350 nm": 4.2}, "mean_interband_ε2_from_800_to_2500_nm": 46}, "structure": {"cell": {"a": 4.643, "b": 18.679, "c": 7.409}, "sites": [["Ba", "4c", 0, 0.383, 0.25], ["Pt", "4c", 0, 0.7113, 0.25], ["Sn", "4a", 0, 0, 0], ["Sn", "4c", 0, 0.5677, 0.25], ["Sn", "8f", 0, 0.1906, 0.0411]], "relaxed_in": "r²SCAN", "starting_structure": "a calculated one from the Alexandria database"}, "ground_state": {"method": "r²SCAN", "program": "dft", "energy_above_hull_meV_per_atom": 92, "magnetic_order": "none"}, "notes_on_the_results": {"notes": ["The free electrons' plasma energy is 4.54 eV (4.6 along a, 4.3 along b and 4.7 along c). With the transitions between bands, the lowest plasmon lies at 12.21 eV, where the mean ε₁ rises through zero and ε₂, with the free electrons' part, is 0.65.", "The mean ε₂ of the transitions between bands is already over 1 at 0.3 eV, the lowest energy that is looked at, so no onset is given. A clear window, in which it stays under 1 just above the plasmon, is looked for only where the plasmon lies under 5 eV.", "At 633 nm, depending on the polarisation, it reflects 68% along a, 64% along b and 66% along c, a contrast of 3 points by the unrounded values.", "The absorption of a small sphere of it in water has no strong, clear peak between 0.5 and 5 eV, but rises to 84 μm² per μm³ by 5 eV. The sphere's plasmon needs ε₁ near −3.5 and a small ε₂."]}, "run_times": {"this_property": ["r²SCAN single point with independent-particle optics (12 atoms, 200 k-points, 100-point k-mesh for the optics, 194 bands, k·p interpolation between the k-points): 3.5 min on 4 vCPUs (AMD EPYC)."]}}